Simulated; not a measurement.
{"formula": "CuI", "space_group": "F-43m", "property": "the optical frequencies, with the atoms that move in each", "method": {"name": "lattice dynamics at Γ, starting from the crystal as relaxed in optB86b-vdW", "program": "VASP 6.6.1", "run_in": "optB86b-vdW", "as_run": ["VASP calculated the vibrations at Γ from displacements in optB86b-vdW, for the relaxed crystal."], "in_general": "The harmonic frequencies at the zone centre of the primitive cell are calculated in the ground state's own method and magnetic order, for a metal or an insulator. They leave out the longitudinal shift, anharmonicity and the rest of the zone, so they can't show that a crystal is stable. Against 15 or more crystals' measurements, r²SCAN's and HSE06's highest frequency was typically 2 or 3% off, more if soft. Our DFT code gives the force constants, or VASP the forces on displaced atoms, from which our own scripts take them. The scripts impose the crystal's symmetry and the acoustic sum rule, and find the modes."}, "notes": ["VASP calculated the vibrations at Γ from displacements in optB86b-vdW, for the relaxed crystal."], "structure": {"cell": {"a": 6.023}, "sites": [["Cu", "4a", 0, 0, 0], ["I", "4c", 0.25, 0.25, 0.25]], "relaxed_in": "optB86b-vdW", "starting_structure": "a measured one from the Crystallography Open Database"}, "values": {"lowest_optical_vibration_at_Γ_in_cm⁻¹": 132, "highest_vibration_at_Γ_without_the_longitudinal_shift_in_cm⁻¹": 132}, "notes_on_the_results": {"notes": ["Optical vibrations at Γ in cm⁻¹: 132 (×3). Its kinetic energy is 67% Cu and 33% I. In a polar crystal these are the transverse frequencies.", "Each element's frequency in cm⁻¹, if one of its atoms moved in every primitive cell, all in step, with the other atoms held, as a root mean square over sites and directions: Cu 108 and I 76. The root mean square of all the frequencies at Γ, with the three acoustic ones as zero, is 94 cm⁻¹."]}, "run_times": {"this_calculation": ["VASP, optB86b-vdW forces in one displaced cell for Γ phonons, 2 runs (2 atoms, 432 k-points): 32 to 38 s each on 16 vCPUs."]}}